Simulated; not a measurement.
{"formula": "Nb2PtSi2", "space_group": "C2/m", "property": "optical response and colour of a metal", "method": {"name": "r²SCAN", "program": "dft", "known_error": "In our tests on 21 metals, its reflectance near 633 nm missed the measured one by 4 percentage points in the median, but by 19 to 28 in copper, TiN and AuAl₂, and in an earlier test by 38 in VN."}, "notes": ["The spectrum is that of independent particles, without local fields or spin–orbit coupling. The free electrons' damping isn't calculated, but taken as 0.1 eV. The transitions between bands are smeared by 0.1 eV, and their lifetimes, which would smooth peaks and dips, are left out.", "A reflectance is a flat surface's at normal incidence, and the colour is that of its mirror reflection in daylight. They and ε are means over polarisations. The film is free-standing and has that mean ε, and the sunlight is AM1.5G. The sphere is far smaller than the wavelength, and a value for a range is a mean over photon energy.", "The lowest plasmon is taken as the first energy at which ε₁ rises through zero with an ε₂ under 2, or under 5 if that zero is sharp. The strongest peak of energy loss can lie far higher. Over 8 eV ε₁ often grazes zero, so the plasmon can be many eV wide, and another zero could have counted. Its energy hasn't been tested against measurement."], "values": {"unscreened_plasma_energy_of_free_electrons_eV": 2.14, "least_unscreened_plasma_energy_over_polarisations_eV": 1.87, "polarisation_of_plasmon_and_onset": "in the direction in which the crystal conducts best", "lowest_plasmon_eV": 20.67, "interband_onset_eV": null, "reflectance_percent": {"450 nm": 49, "550 nm": 51, "633 nm": 52, "650 nm": 53}, "permittivity_at_633_nm": {"ε1": 4.7, "ε2": 21}, "interband_ε2": {"0.5 eV": 66, "0.75 eV": 50, "1 eV": 38, "1.25 eV": 30, "1.5 eV": 29, "2 eV": 21, "3 eV": 16, "5 eV": 11}, "colour_CIELAB": {"L*": 77, "a*": 0, "b*": 2, "C*": 2}, "sunlight_absorbed_by_an_opaque_piece_percent": 45, "daylight_through_a_10_nm_film_percent": 21, "width_of_hyperbolic_range_eV": 0.0, "absorption_of_a_small_sphere_in_water_um2_per_um3": {"400 to 700 nm": 12, "700 to 1350 nm": 4.3}, "mean_interband_ε2_from_800_to_2500_nm": 41}, "structure": {"cell": {"a": 10.166, "b": 3.746, "c": 9.326, "beta": 119.17}, "sites": [["Nb", "4i", 0.0288, 0, 0.1851], ["Nb", "4i", 0.1967, 0, 0.599], ["Pt", "4i", 0.2956, 0, 0.1536], ["Si", "4i", 0.3679, 0, 0.9392], ["Si", "4i", 0.4663, 0, 0.607]], "relaxed_in": "r²SCAN", "starting_structure": "a calculated one from the Alexandria database"}, "ground_state": {"method": "r²SCAN", "program": "dft", "energy_above_hull_meV_per_atom": 42, "magnetic_order": "none"}, "notes_on_the_results": {"notes": ["The free electrons' plasma energy is 2.14 eV (2.4 nearly perpendicular to the ab plane, 2.1 along b and 1.9 at 8° from a). The plasmon is given for light polarised in the direction in which the crystal conducts best. That polarisation's ε₁ first rises through zero at 0.56 eV, but with an ε₂ of 71 that is too damped to count as a plasmon. The lowest zero that is sharp, or has little loss, is the plasmon at 20.67 eV.", "For light polarised in the direction in which the crystal conducts best, the ε₂ of the transitions between bands is already over 1 at 0.3 eV, the lowest energy that is looked at, so no onset is given. A clear window, in which it stays under 1 just above the plasmon, is looked for only where the plasmon lies under 5 eV.", "At 633 nm, by axis, ε is −2.9 + 22i perpendicular to the bc plane, 7.5 + 20i along c and 9.5 + 22i along b. Depending on the polarisation, the reflectance runs from 49 to 58%, a contrast of 9 points.", "The absorption of a small sphere of it in water has no strong, clear peak between 0.5 and 5 eV, but rises to 43 μm² per μm³ by 5 eV. The sphere's plasmon needs ε₁ near −3.5 and a small ε₂.", "From 4.33 eV to 6.81 eV, ε₁ is negative for one polarisation and positive for another, and that is the widest of several such stretches. But to count as hyperbolic it has to be larger in size than ε₂ in both, and no such range is 0.05 eV wide. Within that stretch it comes nearest at 6.37 eV, where ε is −1.9 + 11i at 48° from c and 2.1 + 12i at 19° from a."]}, "run_times": {"this_property": ["r²SCAN single point with independent-particle optics (10 atoms, 432 k-points, 216-point k-mesh for the optics, 131 bands, k·p interpolation between the k-points): 93 s on 16 vCPUs (Intel Xeon)."]}}